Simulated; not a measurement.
{"formula": "Ca3AsN", "space_group": "Pm-3m", "property": "surface energy and band edges", "of": {"face": "(2 1 0)", "termination": "half a plane of CaAs, with Ca2N at 1.06 Å beneath it as cut"}, "method": {"name": "r²SCAN on a slab, with HSE06 for the band edges that are marked so", "program": "dft", "known_error": "In our tests on ten faces, ionisation energies were on average 0.4 eV off in HSE06 and 0.8 in r²SCAN, and up to 1.1 and 1.7 too low (MgO), and seven faces' affinities 0.3 and 0.4 eV off on average, and up to 0.9 and 1.2; the surface energy is untested."}, "notes": ["The band edges are the crystal's own, and leave out the face's states in the gap.", "The cut leaves half of one plane on each side, and a face that ends in a whole plane can have very different values.", "The cut breaks 19.9 Ca–As (3.35 Å) and 6.0 Ca–N (2.37 Å) bonds per nm², for the two new faces together.", "The slab is bare and stoichiometric. A learned potential (PET-OMat) chose its cut and starting positions, from which r²SCAN relaxed it, with its middle held. A reconstruction may have been missed.", "The remaining notes are on the crystal's structure and ground state.", "A real form can lie above another if it is made at high pressure or temperature. DFT can also misrank two forms, as r²SCAN puts rutile above anatase, and hcp Co above bcc."], "values": {"surface_energy_J_per_m2": 1.07, "ionisation_energy_eV": 2.81, "electron_affinity_eV": 1.73, "ionisation_energy_hse06_eV": 3.03, "electron_affinity_hse06_eV": 1.54, "gap_at_face_eV": 0.75, "empty_surface_states_below_conduction_bottom_eV": 0.33, "tensile_surface_stress_averaged_over_directions_N_per_m": 0.4, "outer_atoms_move_out_from_slab_middle_A": {"Ca": -0.42, "As": -0.42}}, "structure": {"cell": {"a": 4.738}, "sites": [["Ca", "3c", 0, 0.5, 0.5], ["As", "1a", 0, 0, 0], ["N", "1b", 0.5, 0.5, 0.5]], "relaxed_in": "r²SCAN", "starting_structure": "a calculated one from the Materials Project", "slab": {"atoms": 90, "thickness_A": 19.1, "surface_cell": {"a": 9.48, "b": 10.6, "gamma": 90.0}}}, "ground_state": {"method": "r²SCAN", "program": "dft", "energy_above_hull_meV_per_atom": 6, "magnetic_order": "none"}, "notes_on_the_results": {"notes": ["Another cut of this face gives 1.13 J/m², as the mean of its two sides.", "The remaining notes are on the crystal's structure and ground state.", "The crystal lies 6 meV per atom above another structure of this formula, a measured one (COD 1005009) in space group Pnma.", "At its size, the gap in r²SCAN is typically 20 to 40% too narrow, by our tests, and can be under half the real one."]}, "run_times": {"this_property": ["The learned potential PET-OMat, first guess at the structure, which DFT may not use (5 atoms): 10 s on 4 vCPUs (AMD EPYC).", "The learned potential PET-OMat, screening and relaxations of candidate slabs, 3 runs (at most 128 atoms): from 40 s (1 face) to 2.0 min (7 faces) on 16 vCPUs, summing to 3.6 min.", "r²SCAN relaxation in a fixed cell, 9 runs (cell with vacuum): from 14 s (25 atoms, 12 k-points, 5 steps) to 4.8 min (90 atoms, 9 k-points, 7 steps) on 16 vCPUs (Intel Xeon), summing to 15 min.", "r²SCAN single point, 13 runs: from 3 s (5 atoms, 150 k-points) to 93 s (30 atoms, 18 k-points, cell with vacuum) on 4 vCPUs (Intel Xeon), summing to 9.1 min.", "r²SCAN single point, 10 runs (cell with vacuum): from 37 s (60 atoms, 4 k-points) to 3.6 min (45 atoms, 72 k-points) on 16 vCPUs (Intel Xeon), summing to 16 min.", "r²SCAN single point with band energies, 4 runs (cell with vacuum): from 95 s (50 atoms, 18 k-points, bands at 18 k-points) to 4.8 min (45 atoms, 72 k-points, bands at 18 k-points) on 16 vCPUs (Intel Xeon), summing to 12 min.", "r²SCAN single point with band energies, 2 runs (5 atoms, bands at 1 k-point): 5 s (54 k-points) and 7 s (128 k-points) on 4 vCPUs (Intel Xeon).", "HSE06 single point (5 atoms, 128 k-points): 7 s on 16 vCPUs (AMD EPYC).", "HSE06 single point, 4 runs (cell with vacuum): from 80 s (25 atoms, 12 k-points) to 3.2 min (30 atoms, 10 k-points) on 16 vCPUs (Intel Xeon), summing to 10 min.", "Together these used 16 vCPU-hours.", "These runs were for 5 cuts of its faces together."]}}